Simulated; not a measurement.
{"formula": "CsCdGaF6", "space_group": "Imma", "property": "spin–orbit splittings at the band edges", "method": {"name": "r²SCAN with spin–orbit coupling", "program": "dft", "known_error": "In our tests on 11 semiconductors with no atom heavier than tellurium, r²SCAN's split-off energies were typically 5% under the measured ones (in Carrier and Wei, arXiv:cond-mat/0403409), while its gaps are usually too narrow, and its spin splittings have had only one test against measurement (Sakano et al., arXiv:1205.3005)."}, "notes": ["The bands, and so the gap, were made self-consistent with spin–orbit coupling, with no atom moved.", "The crystal has an inversion, which with time reversal keeps every level twofold, so no band's spins are split.", "The remaining notes are on the crystal's structure and ground state.", "The gap of a halide in r²SCAN is typically 25 to 35% too narrow, by our tests."], "structure": {"cell": {"a": 7.57, "b": 7.656, "c": 10.406}, "sites": [["Cs", "4e", 0, 0.25, 0.606], ["Cd", "4a", 0, 0, 0], ["Ga", "4c", 0.25, 0.25, 0.25], ["F", "4e", 0, 0.25, 0.2719], ["F", "4e", 0, 0.25, 0.9005], ["F", "16j", 0.2336, 0.0769, 0.1231]], "relaxed_in": "r²SCAN", "starting_structure": "a calculated one from the Alexandria database"}, "values": {"r²SCAN_gap_without_the_coupling_eV": 4.85, "r²SCAN_gap_with_the_coupling_eV": 4.84, "valence_top_at": "Γ", "conduction_bottom_at": "Γ", "valence_spin_splitting_meV": 0, "valence_spin_splitting_coefficient_α_eV_Å": 0, "conduction_spin_splitting_meV": 0, "conduction_spin_splitting_coefficient_α_eV_Å": 0}, "ground_state": {"method": "r²SCAN", "program": "dft", "energy_above_hull_meV_per_atom": 0, "magnetic_order": "none"}, "notes_on_the_results": {"notes": ["Without the coupling, neither edge is a threefold level that lies clear of the other bands, so no split-off energy is given."]}, "run_times": {"this_property": ["r²SCAN+SOC single point with band energies (18 atoms, 3×3×3 k-mesh, with a search for the band edges over many further k-points): 11 s on 16 vCPUs (Intel Xeon)."]}}